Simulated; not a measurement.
{"formula": "SrScGa", "space_group": "P4/nmm", "property": "relaxed structure and formation energy", "method": {"name": "r²SCAN", "program": "dft", "known_error": "On alloys and other crystals with few anions or none in our tests, it missed measured formation enthalpies by 0.05 eV per atom and volumes by 1.5% on average. Its competing phases and elements may have used any of our builds. Put on one zero, their energies agreed within 0.13 meV per atom in nine of ten, but about one magnetic run in fifty ended in another state."}, "notes": ["A learned potential took the relaxation's first steps, and DFT finished it. No distortion of lower symmetry was looked for, except any that an order of spins or orbitals brings, so the crystal may be unstable against one.", "The hull is built from a list of measured and predicted phases of these elements, in the same method. Most of those were relaxed by a learned potential and then loosely by DFT, which in a few left the potential's cell as it was.", "In our tests the cohesive energies of 22 transition metals missed by 0.4 eV per atom on average, and a compound carries its elements' errors in proportion.", "Our list of phases has no other structure of this formula, so none was compared.", "In an intermetallic compound, boride, carbide or silicide of a transition metal, the gap in r²SCAN can be too wide as well as too narrow."], "caution": "Some of these results are doubtful; see the notes after them.", "structure": {"origin_choice": 2, "cell": {"a": 4.881, "c": 7.221}, "sites": [["Sr", "2c", 0.25, 0.25, 0.3605], ["Sc", "2a", 0.75, 0.25, 0], ["Ga", "2c", 0.25, 0.25, 0.8073]], "relaxed_in": "r²SCAN", "before_relaxation": {"source": "a calculated one from the Alexandria database", "space_group": "P4/nmm", "origin_choice": 2, "cell": {"a": 4.864, "c": 7.328}, "sites": [["Sr", "2c", 0.25, 0.25, 0.359], ["Sc", "2a", 0.75, 0.25, 0], ["Ga", "2c", 0.25, 0.25, 0.8029]]}}, "values": {"formation_energy_eV_per_atom": -0.464, "energy_above_hull_meV_per_atom": 8, "cohesive_energy_eV_per_atom": 3.35, "band_gap_eV": 0.08, "gap_is_direct": false, "least_direct_gap_eV": 0.19, "density_g_per_cm3": 3.91, "volume_Å3_per_atom": 28.67, "magnetic_order": "none", "dimensions_of_bonding": 3, "is_polar": false, "nearest_neighbours_Å": {"Sc–Ga": 2.81, "Sr–Ga": 3.23}, "neighbours": {"Sr": "6 Ga (1 at 3.23, 4 at 3.66 and 1 at 3.99 Å), 4 Sc at 3.57 Å and 4 Sr at 4.00 Å", "Sc": "4 Ga at 2.81 Å, 4 Sc at 3.45 Å and 4 Sr at 3.57 Å [distorted cuboctahedron]", "Ga": "4 Sc at 2.81 Å and 5 Sr (1 at 3.23 and 4 at 3.66 Å)"}, "lowest_mixture_of_other_formulas": [{"formula": "Sc3Ga2", "space_group": "I4/mcm", "share_of_atoms": 0.556, "formation_energy_eV_per_atom": -0.643, "structure_is_from": "the Materials Project"}, {"formula": "Sr8Ga7", "space_group": "P2_13", "share_of_atoms": 0.238, "formation_energy_eV_per_atom": -0.481, "structure_is_from": "the Materials Project"}, {"formula": "Sr", "share_of_atoms": 0.206}], "energy_above_that_mixture_meV_per_atom": 8}, "notes_on_the_results": {"notes": ["With a gap as narrow as this crystal's, r²SCAN can put the wrong valley lowest, as it does in Ge.", "The formation energy is relative to fcc Sr (ferromagnetic in r²SCAN, unlike the real metal; the moments lower that metal by about 8 meV per Sr atom), hcp Sc (ferromagnetic in r²SCAN, unlike the real metal; the moments lower that metal by about 40 meV per Sc atom) and α-Ga.", "The relaxed crystal is itself among the listed phases, one built by analogy with a form of SrScPt.", "No moments survive from a start with parallel spins.", "The band gap is indirect, from Γ to a point near k = (0.41, 0.41, 0). The least direct gap lies at Γ. Here k is in the reciprocal axes of the conventional cell."]}, "run_times": {"relaxation_and_ground_state": ["The learned potential PET-MAD, first guess at the structure, which DFT may not use (6 atoms): 13 s on 4 vCPUs (AMD EPYC).", "r²SCAN single point, 5 runs (6 atoms): from 5 s (64 k-points, light settings) to 10 s (64 k-points, spin-polarised) on 4 vCPUs (AMD EPYC), summing to 40 s.", "r²SCAN relaxation, 2 runs (6 atoms): 11 s (216 k-points, 2 steps) and 12 s (100 k-points, 5 steps) on 4 vCPUs (AMD EPYC).", "r²SCAN single point with band energies, 4 runs (6 atoms, 150 k-points): from 7 s (bands at 7 k-points) to 10 s (bands at 88 k-points) on 4 vCPUs (AMD EPYC), summing to 34 s.", "Together these used 7.3 vCPU-minutes."]}}